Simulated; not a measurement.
{"material": "amorphous SiO₂/largely crystalline HfO₂ with an oxide layer of Pr, at 3.6×10¹⁴ cations/cm²", "family": "thinner and thicker dipole layers between amorphous silica and largely crystalline hafnia", "design": {"dopant": "Pr", "codopant": null, "share": 50, "cations": 4}, "added_cations_1e14_per_cm2": {"Pr": 3.63}, "method": "Learned potentials made this structure. NEP89 quenched the two films, and PET-MAD relaxed them, and then, with every mass set to 25 u, melted the middle of the stack at 5000 K, held it at 3200 K for 4.5 ps, cooled it to 1400 K in 9 ps and then to 100 K, and relaxed it. r²SCAN in our DFT code at 500 eV (PAW, Γ point, dipole correction) then relaxed it for up to 12 steps, towards 0.12 eV/Å. Atoms tagged 0 stayed where the potentials put them, and those tagged 2 moved as one body. The undoped stacks' and crystalline oxides' values were calculated beforehand in our DFT code, with the same PAW files. A threshold shift is the vacuum step of a blank, which is the same stack with a layer of HfO₂, less this stack's. The learned potential is poor for open 4f shells, so it melted La in place of Pr, and only the DFT relaxation tells the two apart. There Pr is trivalent, with its 4f electrons held in the core, so their levels are left out of the gap. The blank's layer has as many cations as this one. What HSE06 adds to the blank is taken from a blank with eight. No cell was tested for whether bonds still join the silica to the hafnia.", "check_against_measurements": "At this dose the method failed its check. With La, Al and Y, mean shifts from the blank were 0.165 V off, where predicting no shift gives 0.166, though the three came out in the measured order. From the stack with no layer, which wasn't the check's zero, they were 0.05 V off. The measured values were interpolated or scaled from other doses, and the other elements and quantities are unchecked at this one. No measured shift was compared for Pr.", "limits": "There is no silicon channel, gate metal or fixed charge, and the layer was put at the interface by hand. The potentials have no explicit long-range electrostatics. PET-MAD's energies favour large dipoles more than r²SCAN's do, so it probably exaggerates differences between layers. The slab's free faces can set its gap. The melt's height is fixed by an assumed volume for each oxide, which the added thickness mostly repeats.", "note": "This is one small glass. Its step scatters from glass to glass by 0.6 to 1.2 V, depending on the layer, so only the mean of many is a prediction. A state's shares are as our DFT code divides it among the atoms, and another division would give other shares.", "caution": "Some of these results are doubtful; see the notes after them.", "zero_of_the_shifts": "The blank only adds HfO₂ to HfO₂, which should shift nothing, yet its vacuum step lies 0.21 ± 0.05 V from that of the stack with no layer, for an unknown cause. So the zero of these shifts is unsure by about that much, and those from the blank were mostly more negative than the measured ones.", "threshold_shift_of_all_cells_V": {"mean": -0.309, "standard_error": 0.072, "cells": 127, "mean_from_the_stack_with_no_layer": -0.095}, "r2SCAN": {"vacuum_step_hafnia_less_silica_eV": -1.289, "slab_gap_eV": 3.818, "highest_filled_state_shares": {"O": 0.95, "Si": 0.02, "Hf": 0.01, "Pr": 0.01}, "lowest_empty_state_shares": {"O": 0.47, "Si": 0.02, "Hf": 0.1, "Pr": 0.42}, "threshold_shift_V": -0.054, "largest_force_left_eV_per_angstrom": 0.114, "dopants": {"Pr": {"effective_coordination_number": 4.95, "oxygen_bond_angstrom": 2.411, "share_of_its_oxygens_on_Si": 0.47, "share_of_its_oxygens_on_Hf": 0.6}}, "Si_O_Si_bridges": 43, "oxygens_on_one_Si": 10, "O_O_bonds": 0}, "structure_from_the_learned_potentials": {"cell_angstrom": [10.5, 10.5, 28.0], "elements": "O O O O O Si Si O Si Si Si O Si Si O O O Si O Si Si O O Si Si Si O O O O O Si O O O O O O O O Si O O O Si O O O O O O O O Si O O O Si Si O Si Si Si O Si O Si O O O O O Hf O O O Hf O Hf O O O O O O O Hf O O O Hf Hf O O O O Hf O O O O O O Hf Hf O Hf O Hf O O Hf O O Hf Hf O O Hf O Hf O Hf O Hf O Hf O O Hf O Hf O O Hf O O O O O O O Hf Hf Pr O Pr O O Pr O O O Pr", "tags": "1010110000001111001011010011000100110011101000010101110010110100101101102112222212121122122122212121111111122221112221122112111222121212212112111111111111", "positions_angstrom": [[9.729, 7.618, 10.694], [6.463, 9.793, 5.314], [8.273, 5.912, 12.27], [7.145, 3.904, 5.694], [5.971, 4.666, 12.395], [9.344, 0.839, 9.086], [5.062, 9.721, 6.152], [4.737, 3.018, 6.238], [2.286, 0.317, 6.231], [1.471, 7.931, 7.5], [6.609, 5.971, 8.587], [3.157, 4.156, 7.968], [1.836, 5.2, 12.102], [9.565, 6.1, 11.291], [1.227, 8.119, 9.074], [3.302, 0.414, 10.38], [5.326, 6.929, 8.212], [5.747, 4.28, 6.429], [1.657, 3.718, 12.759], [3.699, 2.698, 7.427], [0.337, 8.738, 10.256], [6.751, 2.287, 13.034], [3.79, 0.089, 5.595], [6.176, 5.87, 16.294], [8.681, 3.822, 6.262], [6.807, 9.943, 8.581], [10.03, 10.113, 9.911], [4.175, 8.824, 11.551], [4.597, 8.189, 6.042], [6.177, 4.528, 7.98], [0.676, 4.201, 8.606], [3.814, 1.92, 10.11], [8.748, 3.639, 7.882], [8.982, 10.395, 5.374], [0.343, 5.869, 12.201], [6.766, 5.818, 10.15], [1.889, 9.407, 6.943], [8.011, 6.479, 7.866], [9.721, 2.255, 9.832], [7.714, 0.708, 9.084], [2.148, 4.161, 9.277], [4.516, 2.015, 8.646], [4.351, 3.105, 13.805], [9.978, 0.842, 7.591], [9.97, 1.032, 5.975], [5.452, 10.163, 7.691], [8.366, 7.775, 5.551], [2.408, 2.736, 10.019], [2.732, 6.909, 7.248], [1.465, 9.136, 11.371], [0.962, 0.732, 5.367], [2.751, 0.045, 13.001], [4.81, 2.517, 11.218], [2.944, 9.872, 11.557], [9.45, 2.54, 5.615], [2.49, 1.681, 7.105], [6.143, 7.394, 12.06], [7.912, 9.303, 5.892], [5.819, 8.862, 11.439], [6.362, 9.076, 9.894], [9.066, 6.73, 6.606], [6.717, 5.935, 11.753], [4.341, 6.862, 6.903], [4.889, 5.607, 5.998], [5.398, 3.116, 12.62], [9.337, 5.275, 5.924], [9.729, 3.751, 9.152], [6.502, 9.993, 12.335], [0.046, 7.358, 6.936], [2.272, 5.24, 10.484], [9.355, 4.913, 10.2], [7.828, 9.237, 7.526], [9.626, 9.45, 21.146], [3.826, 5.905, 18.934], [7.464, 9.536, 15.49], [0.239, 0.7, 20.867], [6.958, 7.699, 22.238], [5.806, 2.45, 22.677], [4.367, 2.448, 21.157], [2.998, 9.441, 22.619], [1.328, 6.586, 15.519], [0.554, 5.95, 22.683], [1.801, 2.13, 18.34], [5.807, 5.953, 22.677], [7.0, 9.7, 18.112], [9.481, 2.526, 18.991], [6.958, 4.2, 22.243], [2.997, 5.944, 22.631], [1.185, 6.904, 18.414], [0.24, 4.198, 20.87], [9.623, 2.45, 21.149], [2.921, 7.865, 18.466], [2.961, 0.698, 20.672], [5.487, 4.198, 20.861], [2.998, 2.44, 22.636], [8.931, 0.708, 14.137], [9.625, 5.95, 21.145], [4.267, 2.506, 19.063], [0.554, 2.447, 22.686], [9.274, 4.086, 16.829], [5.083, 9.871, 14.783], [4.61, 0.62, 17.157], [0.788, 2.492, 15.278], [5.466, 2.464, 17.173], [0.152, 6.194, 17.001], [3.793, 8.24, 16.651], [9.484, 9.859, 15.605], [5.488, 7.696, 20.851], [4.369, 5.946, 21.156], [2.964, 7.686, 20.671], [8.245, 2.454, 22.615], [8.173, 7.932, 18.387], [7.354, 5.518, 15.225], [4.751, 5.908, 15.592], [1.706, 7.695, 22.256], [1.705, 4.195, 22.262], [8.214, 4.2, 20.658], [9.565, 0.826, 16.979], [5.538, 9.27, 16.606], [8.214, 0.704, 20.657], [6.955, 0.7, 22.24], [8.944, 5.989, 18.78], [3.088, 0.541, 18.568], [8.245, 9.45, 22.607], [2.976, 4.1, 18.527], [1.878, 9.616, 18.119], [8.295, 0.672, 18.593], [2.962, 4.188, 20.678], [0.555, 9.448, 22.684], [4.371, 9.446, 21.149], [1.309, 4.444, 17.375], [1.707, 0.696, 22.258], [7.001, 2.282, 18.503], [0.242, 7.7, 20.862], [8.102, 4.092, 18.501], [5.807, 9.45, 22.67], [8.246, 5.954, 22.61], [0.728, 9.666, 14.711], [8.216, 7.698, 20.655], [9.344, 9.458, 19.084], [6.416, 4.583, 17.417], [5.485, 0.7, 20.855], [0.276, 2.622, 17.173], [6.755, 0.385, 14.09], [0.886, 1.359, 13.364], [6.696, 2.0, 15.65], [8.082, 3.589, 14.574], [2.773, 6.136, 13.033], [4.266, 9.366, 19.1], [2.687, 8.282, 14.508], [9.406, 7.936, 16.79], [3.877, 3.592, 16.816], [6.521, 7.278, 17.162], [2.911, 4.548, 14.872]]}, "structure_after_r2SCAN": {"cell_angstrom": [10.5, 10.5, 28.0], "elements": "O O O O O Si Si O Si Si Si O Si Si O O O Si O Si Si O O Si Si Si O O O O O Si O O O O O O O O Si O O O Si O O O O O O O O Si O O O Si Si O Si Si Si O Si O Si O O O O O Hf O O O Hf O Hf O O O O O O O Hf O O O Hf Hf O O O O Hf O O O O O O Hf Hf O Hf O Hf O O Hf O O Hf Hf O O Hf O Hf O Hf O Hf O Hf O O Hf O Hf O O Hf O O O O O O O Hf Hf Pr O Pr O O Pr O O O Pr", "tags": "1010110000001111001011010011000100110011101000010101110010110100101101102112222212121122122122212121111111122221112221122112111222121212212112111111111111", "positions_angstrom": [[9.764, 7.63, 10.739], [6.463, 9.793, 5.314], [8.303, 5.866, 12.268], [7.145, 3.904, 5.694], [5.884, 4.81, 12.343], [9.349, 0.838, 9.089], [5.062, 9.721, 6.152], [4.737, 3.018, 6.238], [2.286, 0.317, 6.231], [1.471, 7.931, 7.5], [6.609, 5.971, 8.587], [3.157, 4.156, 7.968], [1.916, 5.267, 12.055], [9.597, 6.095, 11.285], [1.223, 8.109, 9.071], [3.349, 0.431, 10.357], [5.326, 6.929, 8.212], [5.747, 4.28, 6.429], [1.823, 3.788, 12.72], [3.699, 2.698, 7.427], [0.364, 8.748, 10.263], [6.88, 2.489, 12.899], [3.79, 0.089, 5.595], [6.266, 6.122, 16.178], [8.681, 3.822, 6.262], [6.807, 9.943, 8.581], [10.044, 10.109, 9.903], [4.262, 8.858, 11.568], [4.597, 8.189, 6.042], [6.177, 4.528, 7.98], [0.676, 4.201, 8.606], [3.829, 1.952, 10.116], [8.748, 3.639, 7.882], [8.982, 10.395, 5.374], [0.374, 5.819, 12.185], [6.796, 5.892, 10.149], [1.889, 9.407, 6.943], [8.011, 6.479, 7.866], [9.724, 2.257, 9.828], [7.719, 0.71, 9.076], [2.151, 4.171, 9.267], [4.516, 2.015, 8.646], [4.486, 3.163, 13.84], [9.978, 0.842, 7.591], [9.97, 1.032, 5.975], [5.452, 10.163, 7.691], [8.366, 7.775, 5.551], [2.412, 2.752, 10.019], [2.732, 6.909, 7.248], [1.533, 9.147, 11.336], [0.962, 0.732, 5.367], [2.85, 0.05, 12.969], [4.801, 2.575, 11.229], [3.009, 9.884, 11.528], [9.45, 2.54, 5.615], [2.49, 1.681, 7.105], [6.297, 7.51, 12.098], [7.912, 9.303, 5.892], [5.907, 8.946, 11.446], [6.386, 9.07, 9.88], [9.066, 6.73, 6.606], [6.745, 6.018, 11.75], [4.341, 6.862, 6.903], [4.889, 5.607, 5.998], [5.449, 3.226, 12.587], [9.337, 5.275, 5.924], [9.73, 3.749, 9.147], [6.602, 10.133, 12.254], [0.046, 7.358, 6.936], [2.301, 5.288, 10.432], [9.361, 4.923, 10.184], [7.828, 9.237, 7.526], [9.829, 9.707, 21.025], [4.034, 6.163, 18.829], [7.645, 9.737, 15.329], [0.441, 0.957, 20.746], [7.16, 7.956, 22.116], [6.009, 2.707, 22.555], [4.569, 2.705, 21.036], [3.201, 9.698, 22.498], [1.443, 6.709, 15.376], [0.756, 6.207, 22.561], [1.995, 2.387, 18.284], [6.009, 6.21, 22.555], [7.212, 9.965, 17.938], [9.67, 2.782, 18.875], [7.161, 4.457, 22.121], [3.199, 6.201, 22.509], [1.386, 7.179, 18.255], [0.442, 4.455, 20.749], [9.826, 2.707, 21.028], [3.124, 8.124, 18.353], [3.164, 0.955, 20.55], [5.689, 4.455, 20.739], [3.2, 2.697, 22.514], [9.185, 0.953, 14.035], [9.827, 6.207, 21.024], [4.48, 2.768, 18.948], [0.757, 2.704, 22.565], [9.435, 4.277, 16.657], [5.28, 10.207, 14.689], [4.79, 0.884, 17.042], [1.22, 2.672, 15.289], [5.651, 2.711, 17.035], [0.311, 6.418, 16.909], [3.948, 8.518, 16.515], [9.646, 10.053, 15.528], [5.69, 7.953, 20.73], [4.572, 6.203, 21.035], [3.166, 7.943, 20.55], [8.448, 2.71, 22.493], [8.332, 8.177, 18.268], [7.404, 5.794, 15.069], [4.812, 6.149, 15.516], [1.909, 7.952, 22.134], [1.907, 4.452, 22.141], [8.417, 4.457, 20.536], [9.768, 1.061, 16.865], [5.707, 9.538, 16.48], [8.416, 0.961, 20.536], [7.158, 0.957, 22.119], [9.137, 6.226, 18.632], [3.288, 0.801, 18.462], [8.448, 9.707, 22.486], [3.171, 4.357, 18.421], [2.071, 9.872, 18.085], [8.496, 0.923, 18.473], [3.164, 4.444, 20.557], [0.758, 9.704, 22.562], [4.574, 9.703, 21.027], [1.461, 4.688, 17.328], [1.909, 0.953, 22.137], [7.196, 2.529, 18.355], [0.445, 7.957, 20.74], [8.279, 4.331, 18.355], [6.009, 9.707, 22.548], [8.449, 6.211, 22.488], [0.878, 9.783, 14.672], [8.419, 7.955, 20.533], [9.512, 9.699, 18.963], [6.583, 4.841, 17.296], [5.687, 0.957, 20.734], [0.486, 2.844, 17.097], [6.944, 0.609, 13.964], [1.07, 1.471, 13.404], [6.894, 2.245, 15.528], [8.194, 3.862, 14.441], [2.839, 6.246, 12.947], [4.494, 9.621, 18.97], [2.827, 8.357, 14.412], [9.566, 8.165, 16.686], [4.05, 3.837, 16.721], [6.654, 7.525, 17.046], [3.002, 4.654, 14.805]]}, "notes_on_the_results": {"known_limit": "Where our DFT code holds a lanthanide's 4f shell in the core, it uses pslibrary's PAW files with an added f projector. That projector was set by agreement with VASP, so a repeat in VASP isn't wholly independent. "}, "run_times": ["melt and quench of 2 cells with the learned potential PET-MAD, 64 runs (154 atoms): 2,975 to 7,373 s each on 4 vCPUs (AMD EPYC, Intel Xeon).", "r²SCAN relaxation in our DFT code, 128 runs (154 atoms): 126 to 710 s each on 16 vCPUs (AMD EPYC, Intel Xeon).", "HSE06 single point in our DFT code, 4 runs (154 atoms): 412 to 942 s each on 16 vCPUs (AMD EPYC, Intel Xeon)."]}